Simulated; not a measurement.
{"formula": "Na2NiH4", "space_group": "I4/mmm", "property": "refractive index and optical absorption", "method": {"name": "r²SCAN by independent particles, moved to HSE06's gap, without excitons, local fields, phonons or spin–orbit coupling", "program": "dft", "known_error": "In our tests on 54 crystals with direct gaps over 1.2 eV, it missed the refractive index measured below the gap by 3% on average, while Abbe numbers were about a quarter too high, and absorption near the edge was often only half the measured."}, "notes": ["The onsets share the error of HSE06's gap. In our tests on eight compounds of Cr, Fe, Co or Ni without moments, HSE06's gap was always wider than the measured one, by 0.5 to 2.3 eV, about as much as it lay above plain r²SCAN's.", "Coordinates of k are in the reciprocal axes of the conventional cell.", "The remaining notes are on the crystal's structure and ground state.", "The gap in r²SCAN is typically 20 to 30% too narrow, by our tests."], "structure": {"cell": {"a": 5.112, "c": 6.355}, "sites": [["Na", "4d", 0, 0.5, 0.25], ["Ni", "2a", 0, 0, 0], ["H", "8h", 0.2095, 0.2095, 0]], "relaxed_in": "r²SCAN", "starting_structure": "a calculated one from the Alexandria database"}, "values": {"refractive_index_at_long_wavelengths": 1.81, "electronic_permittivity": 3.27, "refractive_index_at_589_nm": 1.91, "refractive_index_at_589_nm_by_polarisation": {"across c": 1.86, "along c": 2.01}, "birefringence_at_long_wavelengths": 0.049, "birefringence_at_589_nm": 0.153, "abbe_number": 7.4, "onset_of_direct_absorption_at_1_per_μm_eV": 2.78, "onset_above_band_gap_eV": 0.01, "onset_of_direct_absorption_at_10_per_μm_eV": 3.21, "direct_absorption_at_589_nm_per_μm": 0, "efficiency_of_an_ideal_solar_cell_0.5_μm_thick_by_direct_absorption_percent": 7.3}, "ground_state": {"method": "r²SCAN", "program": "dft", "energy_above_hull_meV_per_atom": 18, "magnetic_order": "none"}, "notes_on_the_results": {"notes": ["Every transition is moved up by 1.36 eV, which makes the least direct gap 2.77 eV, as in HSE06. That is also its band gap.", "The transition across r²SCAN's least direct gap, at the zone-boundary point k = (0, 0, 1), is weak: its Kane energy 2|p|²/m is 0.55 eV, as a mean over polarisations (0.00 across c and 1.6 along c). No transition at that point up to 3.0 eV higher has a mean Kane energy of 1 eV.", "Some polarisation reaches 1 per μm at 2.77 eV, and at 3.20 eV all of them do, a spread of 0.43 eV. By axis, it is first reached at 3.20 eV across c and 2.77 eV along c.", "Up to 10 eV, the mean ε₂, smoothed by 0.1 eV, has peaks of 2.3 at 3.9 eV, 3.7 at 6.3 eV and 2.7 at 8.5 eV.", "Sunlight (AM1.5G) offers 3.4 mA/cm² above the band gap of 2.77 eV, of which a film 500 nm thick on a mirror, with no reflection at its front, absorbs 3.2. With only the radiative loss of a perfect absorber with that gap, a film's efficiency would be 7.3%."]}, "run_times": {"this_property": ["HSE06 single point with band energies (7 atoms, 6×6×6 k-mesh, bands at 1 k-point): 10 s on 16 vCPUs (Intel Xeon).", "r²SCAN single point with independent-particle optics (7 atoms, 192 k-points, 48-point k-mesh for the optics, 45 bands, k·p interpolation between the k-points): 34 s on 4 vCPUs (Intel Xeon).", "r²SCAN single point with independent-particle optics (7 atoms, 192 k-points, 1 k-point for the optics, 15 empty bands): 9 s on 4 vCPUs (Intel Xeon).", "Together these used 5.5 vCPU-minutes."]}}